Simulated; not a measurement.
{"defect": "a vacancy of O", "passivant": "2 F", "place": "5.8 Å into the amorphous SiO₂ from interface 1, the Ga face, (0001), of GaN under SiO₂", "stack": "SiO₂ on the polar faces of GaN", "series": ["the passivants of one O vacancy (at O218, a vacancy of O) in a stack of SiO₂ on the polar faces of GaN, by the passivant", "2 F at the O vacancy of amorphous SiO₂ in a stack of SiO₂ on the polar faces of GaN, by its depth at interface 1, the Ga face, (0001), of GaN under SiO₂"], "model": "The clean cell has 266 atoms and is 11.5 × 11.5 Å in the plane. It repeats 12 Å of GaN and 13 Å of amorphous SiO₂, with no vacuum. In the plane the GaN has r²SCAN's lattice constant (a = 3.184 Å). The film is one small, fully bonded network of about 2.3 g/cm³, which stands in for the glass. Interface 1 has 12 Ga–O bonds to the film. Interface 2 has seven N–Si and four N–Ga bonds to the film, with four Ga atoms in the film beside it. Both faces' bonding was chosen by counting electrons, to fill every bond and to offset the crystal's polarisation. The cell has one threefold Ga atom and three threefold O atoms. The cell is one of 48 networks that were annealed by switching bonds under a model of springs, with six H atoms on chosen sorts of site. The learned potential PET-MAD relaxed the lowest, and r²SCAN chose among eight for a low energy, a clean gap, a small field in the channel and a usual density. The cell was aged until 47 anneals and pushes with PET-MAD proposed nothing that r²SCAN put 0.01 eV lower. r²SCAN then relaxed its atoms and its period. A real interface has many local structures, and this is only one.", "method": "Plane-wave PAW DFT in our DFT code, with waves that fade out about a cutoff of 510 eV and end at 561, the one k-point (¼, ¼, ¼) and 0.01 eV of Gaussian smearing. The meta-GGA r²SCAN and the screened hybrid HSE06 each relaxed all the atoms, at a fixed lattice. The learned potential PET-MAD, which knows no charge, relaxed 48 starts of the bare defect and 52 with the passivant, and proposed their forms. Rough neutral single points, and then the relaxed states' orbitals, suggested which charges could be stable with the Fermi level between about -1.1 and 4.8 eV on HSE06's scale below. No charge past ±4 was tried, nor past ±2 in a cell that differs from the clean one only by an O atom or an added H. r²SCAN relaxed the likeliest forms, and any that were built by rule, with the charge +2, +1 or 0 when bare and +4, +3, +2, +1 or 0 with the passivant. In each charge that the bare defect or the passivated one held, it also relaxed any new form among the lowest two that another learned potential found from those forms and 32 or more distortions. For the bare and the passivated defect that search had two rounds, whose starts and forms are counted together, repeats included. The second had more and other distortions, and handed up to twice as many forms to r²SCAN. In the end, in the model of the images, one Gaussian and its dipole were replaced, unless that gave a lower energy, by three Gaussian charges of either sign, at the defect's centre and 4 Å above and below it, which add up to its own and are fitted to the far atoms' potential. The forms were then ranked again. HSE06 relaxed the lowest of them, and further starts. Each charge's lowest state was then solved again with a free spin and a search for lower electronic states. A charge counts only if it stays at the defect, and its periodic images are removed by this study's own solution of Komsa and Pasquarello's model for layered dielectrics. The single points are only of the charges that HSE06 holds. So small a cell can't show a shallow level. A layer's band edges are calculated apart, in the same functional on a k-mesh, and lined up by the potential at its inner atoms. They are the bulk material's, and lack a thin layer's confinement, though a monolayer's are those of the lone sheet. A crystal's have r²SCAN's shift from spin–orbit coupling, which nothing else has, and a glass's lie in the tails of its bands. No energy has vibrations or temperature.", "known_errors": "Against 10 measured activation energies of H₂'s reaction with dangling bonds and of the H's loss, with zero-point terms, HSE06 was 0.35 eV off on average (16% of their size). That missed our marks, but beat predicting no change between like cases. The others' mean misses were: HISS 0.36 eV (17%), r²SCAN 0.39 eV (18%). At the Si and Ge of a channel, its barriers counted from H₂ in the gas were on average 0.33 eV too low (21%), and its energies to free an H atom 0.48 eV too high (18%). Some of the measured barriers count from H₂ dissolved in the oxide, which could move that first error by 0.1 eV (6%) either way. Those are all in Si, SiGe, SiC or SiO₂, and no other material's, passivant's or step's energy was checked. r²SCAN's anharmonic X–H stretches were on average 2.6% from 12 measured ones, some of them on free surfaces. That failed our check, as it did no better between like cases than predicting no change. Against 10 measured levels of dangling bonds at Si and SiC under SiO₂, HSE06 was 0.58 eV off on average (28% of the gap). That failed our check, as it did no better between like cases than predicting no change. On Si its +1/0 levels were on average 0.31 eV too low (28%), and its 0/−1 levels 0.13 eV too high (12%). On the hollow site, which was tried afterwards, its +1/0 level was 0.43 eV too low (13%), and its 0/−1 level 0.92 eV too high (28%). Against 46 measured levels of main-group defects in bulk crystals, placed in the middle of such stacks' channels, HSE06 gave a value for 43, and was 0.13 eV off on average (7% of the gap). That missed our marks, but beat predicting no change between like cases. Against 24 measured levels of transition metals placed likewise, HSE06 was 0.18 eV off on average (13% of the gap). That passed our check. Against 9 measured levels in insulators, which are less surely assigned, HSE06 gave a value for 7, and was 0.54 eV off on average (8% of the insulator's calculated gap), mostly too low. That missed our marks, but beat predicting no change between like cases. Against 36 measured valence offsets at insulators, HSE06 was 0.73 eV off on average (36% of their size), mostly too low. That missed our marks, but beat predicting no change between like cases. HSE06's isotropic hyperfine couplings were a median of 22% from 9 measured ones. That missed our marks, but beat predicting no change between like cases. This stack's HSE06 barrier for holes from GaN into amorphous SiO₂, at its (0001) face, is 1.16 eV (53%) under the median of 4 laboratories' measurements, which span 1.4 eV. This stack's HSE06 barrier for holes from GaN into amorphous SiO₂, at its (000-1) face, is 1.60 eV (60%) under the median of 2 laboratories' measurements, which span 1.1 eV. This stack's HSE06 barrier for electrons from GaN into amorphous SiO₂, at its (0001) face, is 0.31 eV (11%) over one laboratory's measurement. This stack's HSE06 barrier for electrons from GaN into amorphous SiO₂, at its (000-1) face, is 1.10 eV (52%) over one laboratory's measurement. A 4×4 k-mesh moved r²SCAN's formation energies of seven defects by up to 0.03 eV (about 1%) in a stack on Si that is 12 Å wide, and a Si vacancy's by 0.18 eV (about 5%) in one of 11 Å. The search for forms had one round unless the method says two, and it can miss a lower one, above all in a glass. After one round, a harder search put some charge over 0.1 eV lower in r²SCAN in 18 of 70 random defects, by 0.55 eV on average (19% of those formation energies) and up to 1.3. After two, a third round did so in 8 of 50 others, by 0.47 eV on average (23% of those formation energies) and up to 1.0. A state with fewer than two unpaired electrons had our DFT code's light search for lower electronic states, and its standard one lowered none of 180 such states. In 139 defects, VASP's r²SCAN levels on the same structures differed by 0.02 eV on average (0.8% of the first layer's HSE06 gap). In 73 cases drawn at random, a wider search from another seed found a passivated form over 0.1 eV lower in r²SCAN for 21, by up to 3.44 eV (74% of its binding energy). In 69 cases, VASP's r²SCAN binding energy on the same structures differed by 0.03 eV on average (0.5%).", "notes": ["The lone interstitial: In HSE06's charge −1 it brings the new bonds Ga157–O213 and Si186–F267. Charge +1 is lower in part of the gap, with holes in a new bond between two of the stack's anions beside the F.", "Bare: In HSE06's charge +1 the stack has rebonded well beyond the defect, and an atom over 5 Å away has moved by over 1 Å. Its energy and levels include that rearrangement.", "Bare: The defect may have further levels in its own layer's wider gap, since a charge whose orbital lies in the bands of GaN can't be kept on it here.", "With the passivant: Other charges were tried only in r²SCAN, which gave none that HSE06 took up. This cell can't show a shallow level.", "With the passivant: The defect may have further levels in its own layer's wider gap, since a charge whose orbital lies in the bands of GaN can't be kept on it here.", "Bare: In a separate study of the same states, a cell of twice the area moved HSE06's level +2/+1 by +1.16 eV (36% of the gap), +2/0 by +0.41 eV (13% of the gap) and +1/0 by -0.35 eV (11% of the gap). So the levels aren't converged to better than that."], "conventions": "Edges, levels and orbitals count from each functional's own valence edge of GaN, where that layer comes nearest to the bare defect, though a lone interstitial inside that layer counts from the edge at its own place. A built-in field makes that edge vary with depth, which moves any energy that changes the charge. A binding energy is what it takes to remove the passivant, and a reaction energy is negative where passivation gives energy off. An energy at an edge or at mid-gap has the Fermi level there in GaN, and each defect in its lowest held charge. Atoms keep their numbers in the clean stack, added ones follow those, and z runs across the layers. Each near atom is at its periodic image nearest the defect, so a bond may cross the cell's edge. An IAO charge is an atom's charge in our DFT code's intrinsic atomic orbitals.", "band_edges_eV": {"HSE06": {"GaN": {"valence": 0.0, "conduction": 3.21}, "amorphous SiO₂": {"valence": -1.07, "conduction": 6.41}}, "HISS": {"GaN": {"valence": 0.0, "conduction": 4.06}, "amorphous SiO₂": {"valence": -1.32, "conduction": 7.22}}, "TASK": {"GaN": {"valence": 0.0, "conduction": 3.11}, "amorphous SiO₂": {"valence": -0.94, "conduction": 7.56}}, "r²SCAN": {"GaN": {"valence": 0.0, "conduction": 2.36}, "amorphous SiO₂": {"valence": -0.77, "conduction": 5.59}}, "G₀W₀ from HSE06, in the bulk crystal, on HSE06's scale, with no like correction to the defect's levels": {"known_error": "G₀W₀'s edges aren't shown to be better than the hybrids'. It has no vertex terms or vibrations, its gap of Si is 1.41 eV, or 26% over the 1.12 measured at room temperature, and a start from r²SCAN made seven crystals' gaps 6 to 15% narrower.", "GaN": {"valence": -0.8, "conduction": 3.11}}}, "binding_energy_eV": {"against 2 free F atoms": {"with both in charge 0": {"HSE06": 11.75, "HISS": 12.23, "r²SCAN": 12.15}, "at the valence edge": {"r²SCAN": 9.26}, "at mid-gap": {"HSE06": 10.94, "HISS": 11.43, "r²SCAN": 11.62}, "at the conduction edge": {"HSE06": 11.75, "HISS": 12.23, "r²SCAN": 12.15}}, "against 2 separate atoms of interstitial F, as found at one place 4.2 Å into the amorphous SiO₂": {"at the conduction edge, with that as the fluoride ion": {"HSE06": 3.46, "r²SCAN": 3.83}}}, "reaction_energy_at_mid-gap_eV": {"exchanging atoms with F₂ molecules": {"HSE06": -9.39, "HISS": -10.13, "r²SCAN": -9.91}}, "effect on the gap of GaN": {"bare, it has a deep level in the gap; with the passivant, it is neutral across the gap": ["HSE06", "HISS", "r²SCAN"]}, "lowest_held_charges_as_the_Fermi_level_rises_through_that_gap": {"bare": {"HSE06": ["+2", "0"], "HISS": ["+2", "0"], "TASK": ["+2", "0"], "r²SCAN": ["+2", "0"]}, "passivated": {"HSE06": ["0"], "HISS": ["0"], "r²SCAN": ["0"]}}, "charge_transition_levels_eV": {"passivated": "No deep level was found."}, "agreement_of_the_functionals": {"spread_of_the_binding_energy_at_mid-gap": "0.68 eV, or 6% of HSE06's binding energy", "all_give_the_reaction_with_the_elements_one_sign": true, "all_give_one_effect_on_the_gap": true}, "bare_at_mid-gap_in_HSE06": [{"charge": "+2", "net_spin_moment_mu_B": 0, "atoms": [{"atom": "Si199", "bonds_angstrom": {"O258": 1.595, "O210": 1.604, "O237": 1.642, "O162": 1.731}, "bond_angles_degrees": [103.2, 108.7, 108.9, 110.4, 112.2, 113.4], "iao_charge": 1.85, "iao_charge_in_the_clean_stack": 1.85}, {"atom": "Si203", "bonds_angstrom": {"O223": 1.584, "O224": 1.602, "O235": 1.626, "O221": 1.83}, "bond_angles_degrees": [84.3, 100.1, 106.5, 111.1, 126.8, 127.9], "iao_charge": 1.85, "iao_charge_in_the_clean_stack": 1.84}, {"atom": "Ga136", "bonds_angstrom": {"N129": 1.876, "N122": 1.891, "N121": 1.9}, "bond_angles_degrees": [113.7, 116.8, 119.9], "iao_charge": 0.98, "iao_charge_in_the_clean_stack": 0.96}, {"atom": "O153", "bonds_angstrom": {"Si185": 1.624, "Ga150": 1.834}, "bond_angles_degrees": [115.6], "iao_charge": -0.86, "iao_charge_in_the_clean_stack": -0.81}, {"atom": "Ga149", "bonds_angstrom": {"N123": 1.868, "N135": 1.885, "N133": 1.889}, "bond_angles_degrees": [114.0, 118.2, 119.7], "iao_charge": 0.98, "iao_charge_in_the_clean_stack": 0.98}, {"atom": "O152", "bonds_angstrom": {"Si201": 1.591, "Ga148": 1.796}, "bond_angles_degrees": [123.9], "iao_charge": -0.87, "iao_charge_in_the_clean_stack": -0.81}], "distances_across_the_defect_angstrom": {"Si199–Si203": 5.9}, "new_bonds_angstrom": {"O162–Si199": 1.73, "Si203–O221": 1.83}, "broken_bonds_angstrom": {"Ga136–O153": 2.95, "Ga149–O152": 3.49}, "largest_move_of_a_host_atom_angstrom": {"within 5 Å": 2.36, "beyond": 1.32}, "included_correction_for_periodic_images_eV": 1.05}], "passivated_in_HSE06": [{"charge": "0", "net_spin_moment_mu_B": 0, "atoms": [{"atom": "F267", "bonds_angstrom": {"Si199": 1.576}, "iao_charge": -0.54}, {"atom": "F268", "bonds_angstrom": {"Si203": 1.579}, "iao_charge": -0.55}, {"atom": "Si199", "bonds_angstrom": {"F267": 1.576, "O210": 1.6, "O258": 1.604, "O237": 1.615}, "bond_angles_degrees": [107.0, 107.7, 108.5, 108.7, 110.3, 114.4], "iao_charge": 1.91, "iao_charge_in_the_clean_stack": 1.85}, {"atom": "Si203", "bonds_angstrom": {"F268": 1.579, "O223": 1.602, "O224": 1.609, "O235": 1.615}, "bond_angles_degrees": [105.4, 106.7, 109.1, 109.2, 112.0, 114.1], "iao_charge": 1.91, "iao_charge_in_the_clean_stack": 1.84}], "distances_across_the_defect_angstrom": {"Si199–Si203": 4.65}, "new_bonds_angstrom": {"Si199–F267": 1.58, "Si203–F268": 1.58}, "largest_move_of_a_host_atom_angstrom": {"within 5 Å": 1.24, "beyond": 0.15}, "included_correction_for_periodic_images_eV": 0.0, "near_atoms_angstrom": {"Si203": [-0.07, 1.47, -0.67], "O223": [0.89, 0.38, -1.34], "F267": [-0.13, -1.79, 0.71], "O224": [0.27, 1.7, 0.89], "O235": [-1.61, 1.08, -0.96], "O221": [-2.45, 0.11, 1.26], "Si207": [-2.96, 0.57, -0.21], "Si199": [0.38, -2.21, 2.14], "F268": [0.25, 2.85, -1.37], "O210": [1.52, -1.17, 2.55], "Si178": [1.76, 0.3, -2.7], "O237": [-0.89, -2.25, 3.14], "O239": [-2.99, -2.72, 0.24], "O154": [0.86, 0.6, -3.99], "O263": [2.95, 1.42, -2.67], "O258": [0.98, -3.69, 2.05], "O228": [-2.06, 3.98, -2.18], "Si200": [2.23, -4.41, 1.33], "Si189": [-1.69, 5.48, -1.71], "O226": [0.32, -5.69, -1.98], "O266": [2.44, 5.21, -2.23]}}], "higher_forms_with_the_passivant": {"charge 0": {"r²SCAN": [{"eV_higher": 0.4, "net_spin_moment_mu_B": 0, "new_bonds_angstrom": {"Si199–F267": 1.59, "Si203–F268": 1.59}}]}}, "charges_tried_and_not_held_with_the_passivant": {"r²SCAN": {"+4": "a hole lay in the stack's own filled states, wholly or in part", "+3": "the charge or a change of bonds went elsewhere in the stack", "+2": "a hole lay in the stack's own filled states, wholly or in part", "+1": "a hole lay in the stack's own filled states, wholly or in part"}}, "run_times": ["r²SCAN relaxation in our DFT code, 51 runs (265 to 267 atoms): 59 to 2,345 s each on 16 vCPUs (AMD EPYC, Intel Xeon, Intel Xeon 6975P-C, Intel Xeon Platinum 8259CL).", "search of the defect's forms with the learned potential PET-MAD, 6 runs (265 to 267 atoms): 193 to 504 s each on 16 vCPUs (AMD EPYC, Intel Xeon).", "r²SCAN single point with a search for lower states in our DFT code, 7 runs (265 to 267 atoms): 181 to 795 s each on 16 vCPUs (AMD EPYC, Intel Xeon).", "r²SCAN rough single points on the proposed forms in our DFT code, 14 runs (265 to 267 atoms): 109 to 422 s each on 16 vCPUs (AMD EPYC, AMD EPYC 9755, Intel Xeon, Intel Xeon 6975P-C).", "relaxations with a learned potential, and not DFT, 12 runs (265 to 267 atoms): 8 to 18 s each on one shared H100.", "HSE06 relaxation in our DFT code, 6 runs (265 to 267 atoms): 347 to 1,480 s each on 16 vCPUs (AMD EPYC, Intel Xeon).", "HSE06 single point with a search for lower states in our DFT code, 4 runs (265 to 266 atoms): 35 to 41 s each on one H200.", "HSE06 relaxation in our DFT code, 3 runs (265 to 267 atoms): 503 to 951 s each on 32 vCPUs (AMD EPYC, Intel Xeon).", "r²SCAN relaxation in our DFT code, 12 runs (266 to 267 atoms): 12 to 59 s each on one H100.", "r²SCAN single point with a search for lower states in our DFT code (267 atoms): 13 s on one H100.", "HSE06 relaxation in our DFT code (267 atoms): 22 s on one H100.", "HSE06 single point with a search for lower states in our DFT code (267 atoms): 43 s on one H100.", "HISS single point with a search for lower states in our DFT code, 4 runs (265 to 266 atoms): 51 to 93 s each on one H200.", "TASK single point with a search for lower states in our DFT code, 4 runs (265 to 266 atoms): 142 to 524 s each on 16 vCPUs (AMD EPYC, Intel Xeon).", "HISS single point with a search for lower states in our DFT code (267 atoms): 81 s on one H100.", "HSE06 single point with a search for lower states in our DFT code, 3 runs (267 atoms): 870 to 1,222 s each on 32 vCPUs (AMD EPYC, Intel Xeon)."]}